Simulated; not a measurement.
{"formula": "TiRhSn", "space_group": "P6_3/mmc", "property": "Mössbauer parameters", "of": {"nucleus": "119Sn"}, "method": {"name": "r²SCAN", "program": "dft", "known_error": "In our tests its isomer shifts missed 27 measured ones by 0.12 mm/s on average, and its splittings were typically a quarter off, and too large for tin(II)."}, "notes": ["The parameters are for atoms at rest. Velocities are for the γ ray of 23.87 keV. The splitting has the sign of eQVzz, for the excited level's tabulated quadrupole moment Q of −132 mb (Stone, IAEA, INDC(NDS)-0833, 2021).", "The hyperfine field rests on the calculated magnetic order, leaves out its orbital and dipolar parts, and isn't given as a value. At Sb in Pd₂MnSb it was 15% too large (Phys. Rev. C 13, OSTI 7362589).", "The isomer shift is against CaSnO₃ or SnO₂, from the density at the nucleus by a straight line that is fitted to the measured shifts of 27 sites. How well it ranks similar crystals hasn't been tested.", "Spin–orbit coupling is left out, which can move the gradients at and beside Sn. In our tests it moved some heavy elements' by next to nothing, and Bi's in Bi₂Se₃ by over half.", "The gradients are those of the magnetic state, whose order, uneven filling of the orbitals or slight distortion can give a site a gradient or an asymmetry that the structure's symmetry forbids.", "The remaining notes are on the crystal's structure and ground state.", "r²SCAN puts grey tin, the reference for Sn, about 0.1 eV per atom too far below white tin, the metal (against the real difference in Mehl et al., arXiv:2010.07168). So a metal's formation energy can be about 0.1 eV too high for each Sn atom, as our fit to measured intermetallics also finds, with a wide scatter. That changes its energy above the hull only where elemental Sn is a competing phase."], "caution": "The crystal's structure or ground state is in some doubt; see the notes after the results.", "structure": {"cell": {"a": 4.568, "c": 5.575}, "sites": [["Ti", "2a", 0, 0, 0], ["Rh", "2c", "1/3", "2/3", 0.25], ["Sn", "2d", "1/3", "2/3", 0.75]], "relaxed_in": "r²SCAN", "starting_structure": "a calculated one from the Alexandria database"}, "values": {"sites": {"Sn": {"isomer_shift_mm_per_s": 1.46, "quadrupole_splitting_mm_per_s": -1.15, "Vzz_1e21_V_per_m2": 13.8, "asymmetry": 0, "Vzz_axis": "along c (towards a neighbouring Rh)", "contact_hyperfine_field_T": null}}}, "ground_state": {"method": "r²SCAN", "program": "dft", "energy_above_hull_meV_per_atom": 74, "magnetic_order": "antiferromagnetic"}, "notes_on_the_results": {"notes": ["At Sn the calculation gives a contact hyperfine field of size 0.0 to 8.7 T.", "By Löwdin's projections, Sn's valence shell holds 1.34 s and 3.06 p electrons, of which the p orbital along the axis of Vzz holds 0.92 electrons, and the two across it 1.07 each on average. These counts move charge from anions to cations, so they compare only between sites with like neighbours, and to about 0.03 electron. In our tests an imbalance of under 0.2 electron followed the gradient poorly. In a few test crystals an s electron was worth about +3.6 mm/s of shift, and a p electron −0.4.", "The remaining notes are on the crystal's structure and ground state.", "Another structure of this formula, one from Alexandria in space group Cm, lies 65 meV per atom below the crystal.", "Only some starts reach its moments, and DFT often gives such a metal moments that the real one lacks, so this one's may not be real.", "In its magnetic order, a distortion shifts atoms by up to 0.01 Å, which is averaged out in the structure that is given."]}, "run_times": {"this_property": ["r²SCAN single point with electric field gradients, 2 runs (12 atoms, spin-polarised): 23 s (605 k-points) and 65 s (1,176 k-points) on 16 vCPUs.", "r²SCAN single point (12 atoms, 605 k-points, spin-polarised): 59 s on 16 vCPUs (Intel Xeon).", "Together these used 39 vCPU-minutes."]}}